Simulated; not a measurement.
{"formula": "PbSnS3", "space_group": "Pnma", "property": "Seebeck coefficient against doping and temperature", "of": {"carriers": "electrons"}, "method": {"name": "Boltzmann equation at a constant relaxation time, on HSE06's bands with spin–orbit coupling, as our own script fitted them to its levels and r²SCAN's", "program": "The DFT code and BoltzTraP2 26.3.1", "known_error": "In our only tests with gaps over 1 eV in r²SCAN, on three oxides and TiCoSb, whose gaps reach 2.2 eV, it fell short of all 14 measured coefficients, typically by a third. Our checks add no k-points between the lines that a note describes, so a value can occasionally be off by several times what they show, above all where many bands cross near an edge, as in a supercell."}, "notes": ["Each mass is that of one parabolic band with as many electrons and the same conductivity or Seebeck coefficient.", "The values without an axis are for grains of all orientations side by side.", "While one sign of carrier conducts, the coefficient depends on how the relaxation time changes with energy, and not on its length. The second set of values has scattering in proportion to the density of states, which in doped crystals missed measurements by more, nearly always falling short, and sometimes had the wrong sign.", "The highest power factor is sought among the dopings of 10¹⁷ to 10²¹ per cm³ that give the coefficient the carriers' own sign, and leave the Fermi level within 0.5 eV of the gap.", "Doping only moves the Fermi level in the static crystal's bands, which is crude at 10²¹ per cm³. Phonon drag and polarons are left out, and whether the crystal can be so doped or so heated isn't calculated."], "caution": "The crystal's structure or ground state is in some doubt; see the notes after the results.", "values": {"net_doping_per_cm3": [1e+18, 1e+19, 1e+20, 1e+21], "seebeck_coefficient_microvolt_per_K": {"300 K": [-545, -350, -177, -53], "600 K": [-654, -456, -264, -93], "900 K": [-701, -503, -306, -118]}, "seebeck_coefficient_with_scattering_by_density_of_states_microvolt_per_K": {"300 K": [-470, -274, -99, -43], "600 K": [-580, -383, -197, -74], "900 K": [-645, -448, -256, -95]}, "seebeck_coefficient_by_axis_microvolt_per_K": {"a": {"300 K": [-584, -391, -232, -82], "600 K": [-720, -522, -327, -132], "900 K": [-757, -559, -361, -157]}, "b": {"300 K": [-543, -347, -172, -55], "600 K": [-650, -452, -260, -93], "900 K": [-699, -501, -305, -119]}, "c": {"300 K": [-544, -348, -176, -43], "600 K": [-646, -449, -256, -78], "900 K": [-688, -490, -292, -100]}}, "conductivity_over_relaxation_time_1e18_per_ohm_m_s": {"300 K": [0.053, 0.52, 5.0, 41], "600 K": [0.046, 0.46, 4.5, 38], "900 K": [0.041, 0.41, 4.1, 36]}, "conductivity_over_relaxation_time_by_axis_1e18_per_ohm_m_s": {"a": {"300 K": [0.0079, 0.079, 0.84, 15], "600 K": [0.011, 0.11, 1.2, 15], "900 K": [0.013, 0.13, 1.4, 16]}, "b": {"300 K": [0.085, 0.84, 8.1, 60], "600 K": [0.072, 0.71, 6.9, 58], "900 K": [0.063, 0.63, 6.2, 54]}, "c": {"300 K": [0.065, 0.65, 6.2, 47], "600 K": [0.055, 0.55, 5.4, 42], "900 K": [0.047, 0.47, 4.6, 37]}}, "undoped_seebeck_coefficient_microvolt_per_K": {"900 K": -126}, "undoped_seebeck_coefficient_with_scattering_by_density_of_states_microvolt_per_K": {"900 K": 202}, "undoped_seebeck_coefficient_by_axis_microvolt_per_K": {"a": {"900 K": 552}, "b": {"900 K": -198}, "c": {"900 K": -708}}, "undoped_conductivity_over_relaxation_time_1e18_per_ohm_m_s": {"900 K": 0.00077}, "undoped_conductivity_over_relaxation_time_by_axis_1e18_per_ohm_m_s": {"a": {"900 K": 0.00062}, "b": {"900 K": 0.0011}, "c": {"900 K": 0.00059}}, "undoped_carriers_of_each_sign_per_cm3": {"900 K": 1e+16}, "fermi_level_above_the_conduction_band_bottom_eV": {"300 K": [-0.1, -0.03, 0.04, 0.19], "600 K": [-0.26, -0.14, -0.01, 0.18], "900 K": [-0.44, -0.26, -0.08, 0.16]}, "conductivity_mass_in_electron_masses": {"300 K": [0.54, 0.54, 0.56, 0.69], "600 K": [0.61, 0.61, 0.63, 0.73], "900 K": [0.68, 0.68, 0.7, 0.79]}, "seebeck_mass_in_electron_masses": {"300 K": [1.5, 1.5, 1.7, 1.8], "600 K": [1.7, 1.7, 1.8, 1.6], "900 K": [1.7, 1.7, 1.7, 1.5]}, "highest_power_factor_over_relaxation_time_1e10_W_per_m_K2_s": {"300 K": 19, "600 K": 42, "900 K": 57}, "doping_at_that_power_factor_per_cm3": {"300 K": 3e+20, "600 K": 4e+20, "900 K": 5e+20}, "seebeck_coefficient_at_that_power_factor_microvolt_per_K": {"300 K": -115, "600 K": -158, "900 K": -173}, "gap_of_these_bands_eV": 1.56}, "structure": {"cell": {"a": 8.783, "b": 3.811, "c": 14.06}, "sites": [["Pb", "4c", -0.0054, 0.25, 0.1729], ["Sn", "4c", 0.1683, 0.25, 0.552], ["S", "4c", 0.0181, 0.25, 0.3947], ["S", "4c", 0.1598, 0.25, 0.9928], ["S", "4c", 0.2852, 0.25, 0.7132]], "relaxed_in": "r²SCAN+rVV10", "starting_structure": "a calculated one from the Materials Project"}, "ground_state": {"method": "r²SCAN+rVV10", "program": "dft", "energy_above_hull_meV_per_atom": 0, "magnetic_order": "none"}, "notes_on_the_results": {"notes": ["The bands are r²SCAN's, corrected by a fit to HSE06's own levels at 36 k-points. Near the edges the fit misses a point that is left out of it by about 1 meV, on average.", "The bands have a gap of 1.56 eV, against a gap of 1.19 eV in r²SCAN with spin–orbit coupling.", "The sums count the calculated bands' states within 1.2 eV of the band edges, with BoltzTraP2's limit on the Fermi function's argument (fd._FD_XMAX) set to 60. For the second set, our script finds the mean squared velocity at each energy in bins of 0.005 meV, on up to eight randomly shifted k-meshes.", "BoltzTraP2 interpolated the bands from 906 k-points that symmetry leaves distinct, and misses further points near the edges by about 1 meV. The crystal's lattice planes lie up to 14.1 Å apart, so each k-point near a band edge was put on a line of 16 across the zone, at right angles to those planes. As a check, the sums were repeated with lines of half as many, and with a Fourier series that is smoother from one line to the next, each time with other random shifts. That changes the given tables of Seebeck coefficients and conductivities by 3% or less, with a coefficient's size taken as at least 86 μV/K and at most 500.", "The undoped values hang on the gap, and the coefficient above all on the assumption that electrons and holes have the same relaxation time. At 900 K the two sets disagree even in its sign, so the bands alone don't settle it. At 900 K they hold only for a perfect crystal, since a real one's defects can outnumber so few carriers. At 300 and 600 K so few carriers cross the gap that they aren't given.", "The remaining notes are on the crystal's structure and ground state.", "Learned potentials relaxed some other structures of this formula and put them higher, and DFT didn't calculate them, so one may still be lower.", "Spin–orbit coupling narrows the gap in r²SCAN+rVV10 little, if at all. In our tests on such compounds of Pb, Bi or Po, that gap was typically 20 to 30% narrower than HSE06's, which may itself be too wide."]}, "run_times": {"this_property": ["r²SCAN single point, 2 runs (20 atoms): 19 s (20 k-points) and 36 s (84 k-points) on 4 vCPUs (AMD EPYC).", "r²SCAN single point with band energies, 3 runs (20 atoms, 20 k-points): from 9 s (bands at 30 k-points) to 20 s (bands at 92 k-points) on 16 vCPUs (AMD EPYC), summing to 40 s.", "r²SCAN single point with band energies (20 atoms, 20 k-points, bands at 18 k-points): 19 s on 4 vCPUs (AMD EPYC).", "r²SCAN+SOC single point with band energies, 9 runs (20 atoms, 20 k-points): from 12 s (bands at 6 k-points) to 69 s (bands at 51 k-points) on 16 vCPUs, summing to 5.6 min.", "Gaussian-process model of a hybrid's correction to the bands, 3 runs: 1 to 2 s each on 4 vCPUs (Intel Xeon), summing to 5 s.", "HSE06+SOC single point with band energies, 4 runs (20 atoms, 10 k-points, light settings): from 73 s (bands at 6 k-points) to 2.3 min (bands at 9 k-points) on 32 vCPUs, summing to 6.4 min.", "r²SCAN+SOC single point with band energies, 8 runs (20 atoms, 20 k-points): from 91 s (bands at 79 k-points) to 5.2 min (bands at 78 k-points) on 16 vCPUs (Intel Xeon), summing to 25 min.", "BoltzTraP2, band interpolation and Boltzmann transport, 3 runs (20 atoms, 16 bands): from 18 s (495 irreducible k-points) to 28 s (906 irreducible k-points) on 4 vCPUs (AMD EPYC), summing to 64 s.", "Together these used 12 vCPU-hours."]}}